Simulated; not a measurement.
{"material": "amorphous SiO₂/largely crystalline HfO₂ with an oxide layer of 75% Tl and 25% Al", "family": "dipole layers between amorphous silica and largely crystalline hafnia", "design": {"dopant": "Al", "codopant": "Tl", "share": 75}, "added_cations_1e14_per_cm2": {"Al": 1.81, "Tl": 5.44}, "method": "Learned potentials made this structure. NEP89 quenched the two films, and PET-MAD relaxed them, and then, with every mass set to 25 u, melted the middle of the stack at 5000 K, held it at 3200 K for 4.5 ps, cooled it to 1400 K in 9 ps and then to 100 K, and relaxed it. r²SCAN at 500 eV (PAW, Γ point, dipole correction) then relaxed it for up to 12 steps, towards 0.12 eV/Å. Atoms tagged 0 stayed where the potentials put them, and those tagged 2 moved as one body. The undoped stacks' and crystalline oxides' values were calculated beforehand in the DFT code, with the same PAW files. A threshold shift is the vacuum step of a blank, which is the same stack with a layer of HfO₂, less this stack's.", "check_against_measurements": "This method missed its check: for six elements, differences between mean shifts were 0.32 V off, where 0.25 was allowed and predicting no change gives 0.44. That supports a large change's direction, and not its size. The other quantities are unchecked. Measured with Al alone, in other stacks: +40 mV for each 10¹⁴/cm² (Suarez-Segovia et al., IEEE Electron Device Letters), and +0.12 V for 0.56 nm of its oxide (Zheng et al., IEEE Transactions on Electron Devices, 2022). No measured shift was compared for Tl.", "limits": "There is no silicon channel, gate metal or fixed charge, and the layer was put at the interface by hand. The potentials have no explicit long-range electrostatics. PET-MAD's energies favour large dipoles more than r²SCAN's do, so it probably exaggerates differences between layers. The slab's free faces can set its gap. The melt's height is fixed by an assumed volume for each oxide, which the added thickness mostly repeats.", "note": "This is one small glass. Its step scatters from glass to glass by 0.6 to 1.2 V, depending on the layer, so only the mean of many is a prediction. A state's shares are as the DFT code divides it among the atoms, and another division would give other shares.", "zero_of_the_shifts": "The blank only adds HfO₂ to HfO₂, which should shift nothing, yet its vacuum step lies 0.26 ± 0.05 V from that of the stack with no layer, for an unknown cause. So the zero of these shifts is unsure by about that much, and those from the blank were mostly more negative than the measured ones.", "threshold_shift_of_all_cells_V": {"mean": -1.077, "standard_error": 0.091, "cells": 123, "mean_from_the_stack_with_no_layer": -0.815}, "r2SCAN": {"vacuum_step_hafnia_less_silica_eV": -1.452, "slab_gap_eV": 3.144, "highest_filled_state_shares": {"Si": 0.04, "O": 0.66, "Hf": 0.01, "Tl": 0.3, "Al": 0.0}, "lowest_empty_state_shares": {"Si": 0.0, "O": 0.31, "Hf": 0.13, "Tl": 0.55, "Al": 0.0}, "threshold_shift_V": -0.523, "largest_force_left_eV_per_angstrom": 0.057, "dopants": {"Al": {"effective_coordination_number": 3.93, "oxygen_bond_angstrom": 1.773, "share_of_its_oxygens_on_Si": 0.12, "share_of_its_oxygens_on_Hf": 0.88}, "Tl": {"effective_coordination_number": 3.8, "oxygen_bond_angstrom": 2.66, "share_of_its_oxygens_on_Si": 0.68, "share_of_its_oxygens_on_Hf": 0.56}}, "Si_O_Si_bridges": 43, "oxygens_on_one_Si": 10, "O_O_bonds": 0}, "structure_from_the_learned_potentials": {"cell_angstrom": [10.5, 10.5, 29.0], "elements": "Si Si O O O Si O Si Si O O Si O O Si O O O O O O Si O O Si Si Si Si O O O Si O O O O Si O Si O O O O O Si O O O Si O O Si O Si O O Si O O O Si O Si O O O O O Si O Si O O O O Hf O Hf O Hf O O Hf O Hf Hf O O Hf O O O Hf O Hf O Hf O O O Hf O Hf O Hf Hf O Hf O O O O O O O O O O O O Hf O O O O Hf Hf O O Hf O O O Hf Hf Hf O Hf O O Hf O O O Tl Tl O Tl O Al Tl O Tl Al O Tl O O", "tags": "01101100010001111011011010111101100111011111110010010011101000001100010021211111222212222112121221111122111221211121212122121212122221222111221111111111111111", "positions_angstrom": [[5.265, 9.789, 6.179], [7.485, 5.803, 9.211], [2.576, 6.393, 13.247], [4.364, 3.748, 6.583], [6.036, 3.14, 10.864], [3.155, 4.916, 13.437], [2.082, 4.79, 7.234], [4.171, 7.804, 8.192], [0.012, 1.104, 6.906], [4.438, 10.101, 11.494], [4.382, 6.175, 7.911], [0.307, 8.926, 5.914], [2.952, 1.602, 7.388], [2.134, 0.311, 12.568], [9.528, 8.13, 11.391], [7.909, 2.414, 12.699], [6.725, 5.564, 12.711], [5.263, 8.869, 7.556], [9.969, 3.181, 11.136], [9.833, 9.574, 12.059], [6.665, 4.502, 8.704], [4.174, 8.5, 11.274], [1.802, 2.93, 9.114], [0.81, 10.486, 6.017], [0.636, 4.189, 14.542], [8.231, 9.89, 6.151], [1.595, 7.516, 12.661], [6.683, 6.836, 11.796], [4.076, 4.537, 12.15], [0.503, 5.644, 15.21], [0.596, 0.721, 8.404], [6.81, 2.093, 13.874], [9.718, 4.059, 13.703], [3.448, 6.298, 5.543], [4.139, 8.991, 5.252], [8.059, 7.741, 11.995], [3.149, 0.622, 11.389], [8.557, 5.171, 10.258], [2.056, 1.378, 8.722], [2.637, 8.272, 11.676], [9.353, 8.232, 9.754], [2.255, 7.326, 16.826], [6.565, 6.736, 10.135], [5.363, 2.464, 13.258], [9.315, 3.819, 9.821], [3.654, 2.14, 11.379], [1.498, 8.148, 5.123], [10.365, 4.466, 8.71], [9.488, 2.837, 12.646], [6.758, 9.815, 5.492], [2.825, 8.132, 7.334], [6.542, 3.065, 9.349], [8.307, 6.558, 8.003], [2.994, 7.885, 5.726], [4.173, 8.081, 9.733], [2.637, 0.42, 9.855], [4.798, 3.131, 11.886], [8.932, 0.849, 6.542], [0.256, 7.115, 11.799], [9.318, 9.075, 5.225], [3.603, 5.219, 6.804], [0.397, 2.699, 6.795], [4.455, 2.186, 7.19], [5.073, 0.924, 6.353], [8.163, 2.663, 9.345], [1.818, 3.984, 13.438], [5.297, 2.321, 8.589], [10.45, 8.149, 7.332], [1.056, 3.74, 7.904], [5.355, 7.785, 12.106], [9.045, 8.014, 8.162], [8.076, 9.159, 7.584], [2.155, 5.689, 23.817], [9.553, 0.236, 15.419], [9.151, 5.689, 23.814], [0.475, 10.349, 13.624], [9.252, 7.065, 20.009], [7.577, 5.772, 19.749], [6.722, 1.744, 17.854], [7.316, 0.608, 19.592], [9.144, 2.88, 23.873], [2.15, 0.439, 23.823], [0.402, 1.731, 23.451], [0.406, 0.477, 21.868], [9.4, 3.506, 18.364], [9.158, 9.568, 22.354], [9.156, 0.44, 23.825], [0.401, 3.203, 22.065], [3.903, 6.979, 23.45], [7.517, 4.369, 18.224], [3.537, 9.876, 18.046], [5.652, 8.129, 23.877], [8.798, 8.458, 18.562], [5.648, 0.438, 23.81], [1.854, 8.807, 18.145], [7.411, 0.472, 21.867], [2.154, 4.316, 22.346], [9.241, 4.532, 20.205], [1.938, 4.53, 20.156], [0.811, 2.556, 18.349], [7.772, 0.978, 16.188], [5.723, 9.798, 20.178], [9.148, 4.314, 22.348], [7.389, 5.725, 21.867], [0.475, 5.992, 19.839], [3.946, 0.329, 19.764], [1.681, 0.257, 15.328], [5.646, 4.319, 22.35], [2.155, 2.881, 23.874], [0.131, 5.22, 17.953], [2.153, 8.131, 23.876], [1.169, 8.445, 13.892], [2.055, 9.848, 20.203], [9.151, 2.312, 16.818], [7.407, 8.449, 22.065], [5.462, 1.822, 19.933], [5.648, 5.687, 23.828], [9.06, 9.813, 20.132], [3.891, 0.47, 21.862], [0.526, 10.424, 18.07], [5.654, 9.56, 22.346], [5.646, 2.879, 23.874], [1.777, 7.381, 19.525], [3.904, 8.446, 22.057], [7.784, 10.061, 17.81], [3.898, 1.73, 23.443], [5.701, 3.312, 18.652], [3.9, 3.193, 22.049], [5.836, 4.646, 20.17], [7.402, 6.978, 23.452], [0.406, 8.449, 22.055], [0.407, 5.726, 21.862], [7.396, 3.199, 22.055], [0.524, 0.922, 19.81], [0.406, 6.983, 23.445], [2.155, 9.567, 22.348], [3.907, 5.722, 21.866], [0.455, 1.302, 16.436], [2.47, 1.781, 19.915], [7.224, 7.257, 18.504], [7.398, 1.733, 23.446], [9.158, 8.129, 23.877], [9.092, 1.856, 19.608], [10.329, 7.87, 17.43], [4.27, 6.898, 19.691], [7.438, 0.018, 11.255], [7.089, 2.823, 15.278], [3.569, 9.372, 14.79], [0.97, 3.07, 15.659], [2.35, 3.282, 19.01], [3.778, 2.414, 15.521], [6.88, 0.541, 14.381], [7.736, 5.479, 14.824], [0.695, 6.468, 16.691], [3.815, 3.556, 18.084], [4.594, 6.486, 16.232], [3.929, 4.742, 14.83], [10.358, 1.649, 13.182]]}, "structure_after_r2SCAN": {"cell_angstrom": [10.5, 10.5, 29.0], "elements": "Si Si O O O Si O Si Si O O Si O O Si O O O O O O Si O O Si Si Si Si O O O Si O O O O Si O Si O O O O O Si O O O Si O O Si O Si O O Si O O O Si O Si O O O O O Si O Si O O O O Hf O Hf O Hf O O Hf O Hf Hf O O Hf O O O Hf O Hf O Hf O O O Hf O Hf O Hf Hf O Hf O O O O O O O O O O O O Hf O O O O Hf Hf O O Hf O O O Hf Hf Hf O Hf O O Hf O O O Tl Tl O Tl O Al Tl O Tl Al O Tl O O", "tags": "01101100010001111011011010111101100111011111110010010011101000001100010021211111222212222112121221111122111221211121212122121212122221222111221111111111111111", "positions_angstrom": [[5.265, 9.789, 6.179], [7.492, 5.802, 9.209], [2.663, 6.448, 13.277], [4.364, 3.748, 6.583], [6.069, 3.146, 10.877], [3.218, 4.962, 13.479], [2.082, 4.79, 7.234], [4.171, 7.804, 8.192], [0.012, 1.104, 6.906], [4.495, 10.139, 11.456], [4.382, 6.175, 7.911], [0.307, 8.926, 5.914], [2.952, 1.602, 7.388], [2.221, 0.326, 12.614], [9.599, 8.153, 11.386], [7.979, 2.454, 12.753], [6.783, 5.615, 12.712], [5.263, 8.869, 7.556], [9.993, 3.235, 11.158], [9.915, 9.592, 12.069], [6.665, 4.502, 8.704], [4.229, 8.537, 11.265], [1.8, 2.93, 9.114], [0.81, 10.486, 6.017], [0.714, 4.242, 14.589], [8.231, 9.89, 6.151], [1.661, 7.55, 12.679], [6.742, 6.88, 11.786], [4.157, 4.56, 12.214], [0.59, 5.691, 15.275], [0.596, 0.721, 8.404], [6.894, 2.134, 13.94], [9.796, 4.085, 13.754], [3.448, 6.298, 5.543], [4.139, 8.991, 5.252], [8.124, 7.771, 11.984], [3.198, 0.653, 11.403], [8.559, 5.179, 10.261], [2.056, 1.378, 8.722], [2.702, 8.321, 11.704], [9.388, 8.244, 9.751], [2.394, 7.397, 16.871], [6.595, 6.756, 10.133], [5.444, 2.488, 13.309], [9.324, 3.83, 9.832], [3.706, 2.169, 11.434], [1.498, 8.148, 5.123], [10.365, 4.466, 8.71], [9.556, 2.879, 12.678], [6.758, 9.815, 5.492], [2.825, 8.132, 7.334], [6.548, 3.065, 9.352], [8.307, 6.558, 8.003], [2.994, 7.885, 5.726], [4.182, 8.079, 9.734], [2.641, 0.46, 9.885], [4.862, 3.147, 11.937], [8.932, 0.849, 6.542], [0.33, 7.14, 11.803], [9.318, 9.075, 5.225], [3.603, 5.219, 6.804], [0.397, 2.699, 6.795], [4.455, 2.186, 7.19], [5.073, 0.924, 6.353], [8.174, 2.67, 9.359], [1.87, 4.053, 13.457], [5.297, 2.321, 8.589], [10.45, 8.149, 7.332], [1.056, 3.74, 7.904], [5.42, 7.836, 12.094], [9.045, 8.014, 8.162], [8.076, 9.159, 7.584], [2.354, 5.788, 23.896], [9.67, 0.317, 15.453], [9.349, 5.787, 23.892], [0.543, 10.386, 13.664], [9.452, 7.145, 20.072], [7.769, 5.851, 19.829], [6.9, 1.834, 17.946], [7.509, 0.698, 19.669], [9.343, 2.978, 23.952], [2.348, 0.537, 23.902], [0.6, 1.829, 23.53], [0.604, 0.575, 21.946], [9.583, 3.579, 18.438], [9.356, 9.666, 22.432], [9.354, 0.538, 23.904], [0.6, 3.302, 22.144], [4.102, 7.077, 23.528], [7.706, 4.453, 18.312], [3.723, 9.949, 18.119], [5.851, 8.227, 23.955], [8.968, 8.533, 18.643], [5.847, 0.537, 23.888], [2.042, 8.889, 18.198], [7.609, 0.57, 21.946], [2.352, 4.415, 22.425], [9.444, 4.61, 20.278], [2.129, 4.611, 20.228], [0.998, 2.644, 18.414], [7.895, 1.051, 16.267], [5.915, 9.894, 20.256], [9.347, 4.412, 22.426], [7.587, 5.824, 21.946], [0.671, 6.072, 19.909], [4.137, 0.41, 19.841], [1.775, 0.29, 15.359], [5.844, 4.417, 22.429], [2.354, 2.979, 23.953], [0.321, 5.299, 18.023], [2.352, 8.229, 23.954], [1.225, 8.476, 13.911], [2.249, 9.937, 20.277], [9.297, 2.358, 16.914], [7.606, 8.548, 22.143], [5.644, 1.92, 20.021], [5.847, 5.785, 23.907], [9.241, 9.891, 20.21], [4.089, 0.568, 21.941], [0.715, 10.504, 18.143], [5.852, 9.659, 22.425], [5.844, 2.977, 23.953], [1.967, 7.467, 19.585], [4.102, 8.544, 22.135], [7.972, 10.15, 17.891], [4.096, 1.828, 23.522], [5.877, 3.405, 18.743], [4.098, 3.292, 22.128], [6.026, 4.736, 20.257], [7.601, 7.077, 23.53], [0.604, 8.548, 22.133], [0.606, 5.825, 21.941], [7.594, 3.297, 22.134], [0.727, 1.008, 19.883], [0.604, 7.081, 23.524], [2.353, 9.665, 22.427], [4.106, 5.821, 21.944], [0.587, 1.346, 16.492], [2.67, 1.87, 19.973], [7.383, 7.351, 18.618], [7.597, 1.831, 23.524], [9.356, 8.227, 23.956], [9.296, 1.935, 19.688], [10.474, 7.95, 17.479], [4.466, 6.982, 19.743], [7.57, 0.078, 11.242], [7.205, 2.892, 15.325], [3.713, 9.48, 14.735], [1.072, 3.113, 15.687], [2.535, 3.37, 19.076], [3.884, 2.489, 15.61], [6.962, 0.593, 14.476], [7.812, 5.571, 14.796], [0.831, 6.544, 16.744], [4.003, 3.662, 18.155], [4.69, 6.579, 16.22], [3.962, 4.784, 14.889], [10.435, 1.674, 13.162]]}, "run_times": ["melt and quench of 2 cells with the learned potential PET-MAD, 64 runs (158 atoms): 2,006 to 5,754 s each on 4 vCPUs (AMD EPYC, Intel Xeon).", "r²SCAN relaxation, 123 runs (158 atoms): 98 to 1,261 s each on 16 vCPUs (AMD EPYC, Intel Xeon).", "HSE06 single point, 4 runs (158 atoms): 378 to 661 s each on 16 vCPUs (AMD EPYC, Intel Xeon)."]}